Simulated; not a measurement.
{"formula": "Hg2UCl5", "space_group": "I4/mmm", "property": "band gap", "method": {"name": "HSE06, without phonons or spin–orbit coupling", "program": "dft", "known_error": "In our tests HSE06 left no gap in two magnets that are measured to have one of about 1 eV or more."}, "notes": ["The calculation keeps the crystal's symmetry, so it could miss a gap that needs orbitals or charges to order, or atoms to pair.", "The remaining notes are on the crystal's structure and ground state.", "A partly filled 5f shell has several states in r²SCAN, and a calculation can end in one that is up to 0.1 eV per atom above the lowest, with another gap and another ranking of the magnetic orders. In our tests against measurement, r²SCAN bound uranium's fluorides and chlorides too strongly, by 0.06 to 0.24 eV per atom, and most at its highest valences.", "The ground state's moments on uranium are the spins alone, without the orbital moments that spin–orbit coupling brings. The real moments on uranium, and their order, may be quite different, or they may vanish.", "r²SCAN+rVV10 can give a metal moments that are too large, or that the real one lacks, and can choose the wrong order."], "caution": "Some of these results are doubtful; see the notes after them.", "values": {"band_gap_eV": 0.0}, "structure": {"cell": {"a": 9.548, "c": 5.47}, "sites": [["Hg", "4d", 0, 0.5, 0.25], ["U", "2a", 0, 0, 0], ["Cl", "2b", 0, 0, 0.5], ["Cl", "8h", 0.1865, 0.1865, 0]], "relaxed_in": "r²SCAN+rVV10", "starting_structure": "a calculated one from the Alexandria database"}, "ground_state": {"method": "r²SCAN+rVV10", "program": "dft", "energy_above_hull_meV_per_atom": 88, "band_gap_eV": 0.0, "band_gap_with_spin_orbit_eV": 0.0, "magnetic_order": "ferromagnetic", "kind_of_order_is_decided_in_this_method": false}, "notes_on_the_results": {"notes": ["Neither spin has a gap at the Fermi level in HSE06.", "HSE06's state is the lower of two that were found with the d or f orbitals filled differently, by 54 meV per atom.", "The remaining notes are on the crystal's structure and ground state.", "The magnetic order is undecided, since the lowest states are too close to rank with confidence.", "r²SCAN puts the filled 5f levels of uranium too high and the empty ones too low, which can close a gap, and then makes its magnetic order unreliable. Such salts are usually insulators, so the real crystal may well have a gap."]}, "run_times": {"this_property": ["HSE06 single point with band energies (8 atoms, 81 k-points, bands at 6 k-points, spin-polarised): 4.9 min on 16 vCPUs (Intel Xeon).", "HSE06 single point with band energies, 3 runs (8 atoms, 81 k-points, bands at 6 k-points, spin-polarised): 2.9 to 4.1 min each on 32 vCPUs (Intel Xeon), summing to 10 min.", "PBEsol+U single point, 3 runs (8 atoms, 3×3×3 k-mesh, spin-polarised): 8 to 11 s each on 4 vCPUs (Intel Xeon), summing to 29 s.", "PBEsol+U search for the lowest filling of the orbitals (8 atoms, 3×3×3 k-mesh, spin-polarised, light settings): 3.2 min on 4 vCPUs (Intel Xeon).", "Together these used 7.0 vCPU-hours."]}}